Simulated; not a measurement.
{"property": "hyperfine couplings of a paramagnetic defect, as ESR and ENDOR would see them", "host": "monoclinic ZrO₂", "formula": "ZrO2", "defect": "Sr on a site of Zr", "symbol": "Sr_Zr", "charge": -1, "spin_S": "1/2", "method": "Every coupling is calculated by DFT, and not measured, in the plane-wave PAW program VASP 6.6.1 (a patched build), with the tensors as in Szász, Hornos, Marsman and Gali (Phys. Rev. B 88, 075202). Each is under its method's name: the screened hybrid HSE06; DD-PBE0, an unscreened hybrid with a share of 1/ε∞ = 0.206 of exact exchange (with ε∞ from r²SCAN in our DFT code); the meta-GGA r²SCAN; or the GGA PBEsol. With less exact exchange a trapped carrier tends to spread further. The cell has 144 sites, on r²SCAN's lattice from our DFT code, with the Γ point alone, a cutoff of 400 eV and the PAW files O, Sr_sv_GW and Zr_sv_GW. The starting structure and the spin came from an earlier search over sites, shapes and spins, in r²SCAN and HSE06 in our DFT code. HSE06 relaxed it at that spin, aiming at forces under 0.05 eV/Å. Each method was then made self-consistent at that one structure and spin, from HSE06's orbitals. The contact term includes VASP's perturbative term for the core's polarisation at O, which VASP finds with a GGA's potential in every method. It leaves out the frozen core's polarisation at Sr and Zr. The calculation is scalar-relativistic, with no spin–orbit coupling, and so has no g shift and no orbital term. It has no vibrations either. Nuclear spins, moments and abundances are from EasySpin's table, after Stone (IAEA INDC(NDS)-0658 and 0650).", "lab_check": "For nuclei other than transition-metal guests' own, the method passed its check against 73 measured couplings of 45 centres: HSE06's median error in a coupling's size was 7%, with 65 within 30%. DD-PBE0's was 7%, r²SCAN's 10% and PBEsol's 19%. HSE06's median error in 16 measured quadrupole couplings' sizes was 8%, and 58 of 71 centres had the point group of their source's model. Signs weren't checked, and many of the measured values were read from abstracts or from others' tables. Another 8 measured centres have no finished calculation.", "known_error": "In tests in HSE06 on a few centres, the largest coupling of the atom with the most spin changed by up to 7% in a cell twice as large (5 centres, in SiC, AlN, Si₃N₄ and HfO₂), by up to 3% with a higher cutoff and finer grids (9 centres), and by under 1% when relaxed further (10). In the first two of those tests, weaker couplings changed by up to 11% and 6%. All of those were at the Γ point. For five more centres in smaller cells of InGaZnO₄, In₂O₃ and ZnO, three of them at a mean-value point, the higher cutoff and finer grids changed none by over 4%. In narrower gaps the spin reaches further, and the errors are larger: for Se⁺ in Si, in PBEsol, 512 sites on a mesh changed the nearest Si's coupling by about 20%, and a weaker one by over a factor of two. Each PAW file was tested on a few small radicals or free ions, against all-electron X2C in PySCF in the same functional, with the coupling's operator by our own code. Each isotope below has VASP's error in a for the worst test with s-like spin, and for the worst with pure p or d spin, whose a comes from polarisation alone, where there was such a test. Those errors are percentages of the all-electron HSE06 value, and a positive one lies on the side away from zero. With p or d spin, much of r²SCAN's and PBEsol's difference from HSE06 in a is this error in the core's treatment, so b and the atoms' spins compare the functionals more fairly. The field gradients weren't tested in that way. Quadrupole couplings of B, Zn, Ga, Ge and In may be somewhat off. Searching 61 defects again, with three times the random moves, found a lower state at 7 of their 183 stable charges (4%).", "definitions": "Couplings are for H = S·A·I, with the state's whole spin S, and include the sign of the isotope's magnetic moment. The isotropic part a is the contact term. The axial part b is half of the dipolar principal value of largest size, so an axial tensor has a + 2b along its axis and a − b across it. At g = 2, 28.0 MHz splits a line by 1 mT. Vzz is the electric field gradient's principal value of largest size, and η is |Vxx − Vyy|/|Vzz|. In the methods other than HSE06, b and Vzz are from the principal values whose axes lie nearest to HSE06's. An atom's spin is the net spin, in electrons, of all the space that is nearer to it than to any other atom, so a vacancy's is shared among its neighbours. The parts by angular momentum are those within its PAW sphere, which misses much of a diffuse orbital and can take in some of a neighbour's. Places are in Å from the defect's middle. They and the axes are in the Cartesian frame of the primitive cell below. A small v is a vacancy.", "notes": ["In the search this charge was never the lowest, at any Fermi level in the gap, so it would be seen only out of equilibrium, as after light or irradiation.", "A small a of Zr is rough, and wasn't used in finding the point group. The couplings were calculated with VASP's fine grid doubled. "], "structure_in_HSE06": {"in_words": "One Sr lies on a 7-fold site of Zr, with 7 O at 2.29 to 2.49 Å.", "atoms_as_element_x_y_z_spin": ["Sr 0.00 0.00 0.00 0.02", "O -1.15 -1.83 0.76 0.00", "O 0.89 1.53 1.54 0.00", "O -2.13 0.98 -0.42 0.56", "O -0.73 -0.81 -2.15 0.00", "O 1.33 1.58 -1.31 0.00", "O 1.76 -1.32 -1.13 0.00", "O 1.30 -1.24 1.73 0.00", "O -4.00 1.40 -1.27 0.41"]}, "spin_on_all_atoms_by_element": {"HSE06": {"O": 1.01, "Sr": 0.02, "Zr": -0.03}, "DD-PBE0": {"O": 1.01, "Sr": 0.02, "Zr": -0.03}, "r²SCAN": {"O": 1.01, "Sr": 0.02, "Zr": -0.03}, "PBEsol": {"O": 1.0, "Sr": 0.02, "Zr": -0.02}}, "isotopes": {"⁸⁷Sr": {"I": "9/2", "γ/2π_MHz/T": -1.851, "Q_barn": 0.305, "natural_abundance_percent": 7.0, "tests_on_radicals": {"with s-like spin": {"all_electron_a_in_HSE06_MHz": -405, "VASP's_error_percent": {"HSE06": -2, "r²SCAN": 24, "PBEsol": -1}}, "VASP's_error_in_b_in_HSE06_percent": 8}}, "¹⁷O": {"I": "5/2", "γ/2π_MHz/T": -5.774, "Q_barn": -0.0256, "natural_abundance_percent": 0.038, "tests_on_radicals": {"with s-like spin": {"all_electron_a_in_HSE06_MHz": -275, "VASP's_error_percent": {"HSE06": 3, "r²SCAN": 15, "PBEsol": 6}}, "with pure p spin": {"all_electron_a_in_HSE06_MHz": -58.8, "VASP's_error_percent": {"HSE06": 5, "r²SCAN": 69, "PBEsol": 19}}, "VASP's_error_in_b_in_HSE06_percent": 2}}, "⁹¹Zr": {"I": "5/2", "γ/2π_MHz/T": -3.975, "Q_barn": -0.176, "natural_abundance_percent": 11.22, "tests_on_radicals": {"with pure d spin": {"all_electron_a_in_HSE06_MHz": 241, "VASP's_error_percent": {"HSE06": 16, "r²SCAN": 58}}, "with s-like spin": {"all_electron_a_in_HSE06_MHz": -255, "VASP's_error_percent": {"HSE06": -12, "r²SCAN": -9, "PBEsol": -10}}, "VASP's_error_in_b_in_HSE06_percent": 0}}}, "about_the_shells": "No symmetry was imposed on the runs. The approximate point group has those of the crystal's operations that keep the nearby atoms within 0.07 Å (0.2 Å in a flexible network, if its bonds match), and the main spins and their couplings within 15%, in HSE06 or on a mesh if one was run. Spins and tensors are averaged over it, since the supercell and its k-point often have less symmetry than the defect. Where they split like nuclei by more than that, the group found is too low. A shell is the nuclei of one element that lie about as far from the defect's middle and whose principal values match within about 5% of the largest, by symmetry or by chance. Its values are their mean, and its place, neighbours and axis are those of one of them. Only the defect's own atoms, those with the most spin and the most strongly coupled are given, and none that lies nearly as close to the defect's image in the next cell. The values are for one frozen structure, whose spin can be gathered on fewer atoms than ESR finds. A real centre that hops or tunnels between like distortions shows their average, and one on another of the host's sites may differ.", "approximate_point_group": "C1", "shells": [{"nucleus": "⁸⁷Sr", "count": 1, "role": "the defect's own", "place_Å": "0.00 0.00 0.00", "from_the_nearest_atom_with_the_most_spin_Å": 2.38, "neighbours": "7 O at 2.29 to 2.49 Å", "spin_on_each_atom": {"HSE06": 0.017, "DD-PBE0": 0.017, "r²SCAN": 0.017, "PBEsol": 0.018}, "spin_in_its_sphere_in_HSE06": {"s": 0.007, "p": 0.01, "d": 0.009, "f": 0.002}, "isotropic_a_MHz": {"HSE06": -16.7, "DD-PBE0": -16.5, "r²SCAN": -21.8, "PBEsol": -13.6}, "axial_b_MHz": {"HSE06": -5.26, "DD-PBE0": -5.29, "r²SCAN": -5.51, "PBEsol": -5.62}, "principal_values_in_HSE06_MHz": [-27.2, -11.5, -11.4], "axis_of_b_in_HSE06": "0.86 -0.49 0.12", "quadrupole_coupling_eQVzz/h_MHz": {"HSE06": 71.5, "DD-PBE0": 71.2, "r²SCAN": 71.7, "PBEsol": 68.0}, "η_in_HSE06": 0.9}, {"nucleus": "¹⁷O", "count": 1, "role": "the one with the most spin in HSE06", "place_Å": "-2.13 0.98 -0.42", "neighbours": "2 Zr at 2.04 to 2.11 Å, 1 O at 2.09 Å and 1 Sr at 2.38 Å", "spin_on_each_atom": {"HSE06": 0.559, "DD-PBE0": 0.549, "r²SCAN": 0.529, "PBEsol": 0.482}, "spin_in_its_sphere_in_HSE06": {"s": 0.01, "p": 0.479}, "isotropic_a_MHz": {"HSE06": -54.3, "DD-PBE0": -50.2, "r²SCAN": -82.3, "PBEsol": -36.1}, "core's_part_of_a_in_HSE06_MHz": 78.0, "axial_b_MHz": {"HSE06": -90.4, "DD-PBE0": -88.8, "r²SCAN": -86.0, "PBEsol": -75.6}, "principal_values_in_HSE06_MHz": [-235, 36.9, 35.2], "axis_of_b_in_HSE06": "0.91 -0.17 0.38", "quadrupole_coupling_eQVzz/h_MHz": {"HSE06": -9.18, "DD-PBE0": -8.96, "r²SCAN": -8.38, "PBEsol": -7.26}, "η_in_HSE06": 0.26}, {"nucleus": "¹⁷O", "count": 1, "place_Å": "-4.00 1.40 -1.27", "from_the_nearest_atom_with_the_most_spin_Å": 2.09, "neighbours": "1 O at 2.09 Å and 4 Zr at 2.20 to 2.44 Å", "spin_on_each_atom": {"HSE06": 0.413, "DD-PBE0": 0.414, "r²SCAN": 0.408, "PBEsol": 0.393}, "spin_in_its_sphere_in_HSE06": {"s": 0.012, "p": 0.354}, "isotropic_a_MHz": {"HSE06": -79.4, "DD-PBE0": -75.0, "r²SCAN": -96.7, "PBEsol": -58.2}, "core's_part_of_a_in_HSE06_MHz": 57.8, "axial_b_MHz": {"HSE06": -67.2, "DD-PBE0": -67.1, "r²SCAN": -66.1, "PBEsol": -61.3}, "principal_values_in_HSE06_MHz": [-214, -12.7, -11.6], "axis_of_b_in_HSE06": "0.90 -0.08 0.43", "quadrupole_coupling_eQVzz/h_MHz": {"HSE06": -6.41, "DD-PBE0": -6.41, "r²SCAN": -6.24, "PBEsol": -5.78}, "η_in_HSE06": 0.04}, {"nucleus": "⁹¹Zr", "count": 1, "place_Å": "-2.88 2.64 0.51", "from_the_nearest_atom_with_the_most_spin_Å": 2.04, "neighbours": "7 O at 2.03 to 2.44 Å", "spin_on_each_atom": {"HSE06": -0.018, "DD-PBE0": -0.017, "r²SCAN": -0.016, "PBEsol": -0.012}, "spin_in_its_sphere_in_HSE06": {"s": -0.003, "p": -0.001, "d": -0.013}, "isotropic_a_MHz": {"HSE06": 15.0, "DD-PBE0": 13.8, "r²SCAN": 12.5, "PBEsol": 9.76}, "axial_b_MHz": {"HSE06": 0.79, "DD-PBE0": 0.75, "r²SCAN": 0.71, "PBEsol": 0.61}, "principal_values_in_HSE06_MHz": [16.5, 14.9, 13.5], "quadrupole_coupling_eQVzz/h_MHz": {"HSE06": 28.6, "DD-PBE0": 28.7, "r²SCAN": 28.8, "PBEsol": 28.4}, "η_in_HSE06": 0.47}, {"nucleus": "⁹¹Zr", "count": 1, "place_Å": "-2.39 0.25 -2.38", "from_the_nearest_atom_with_the_most_spin_Å": 2.11, "neighbours": "7 O at 1.98 to 2.34 Å", "spin_on_each_atom": {"HSE06": -0.014, "DD-PBE0": -0.013, "r²SCAN": -0.013, "PBEsol": -0.01}, "spin_in_its_sphere_in_HSE06": {"s": -0.003, "d": -0.011}, "isotropic_a_MHz": {"HSE06": 13.8, "DD-PBE0": 13.1, "r²SCAN": 11.4, "PBEsol": 9.68}, "axial_b_MHz": {"HSE06": -1.02, "DD-PBE0": -1.05, "r²SCAN": -1.11, "PBEsol": -1.35}, "principal_values_in_HSE06_MHz": [15.7, 14.1, 11.8], "axis_of_b_in_HSE06": "0.63 -0.16 0.76", "quadrupole_coupling_eQVzz/h_MHz": {"HSE06": -42.6, "DD-PBE0": -42.5, "r²SCAN": -42.1, "PBEsol": -42.1}, "η_in_HSE06": 0.04}, {"nucleus": "⁹¹Zr", "count": 1, "place_Å": "-4.65 2.96 -2.67", "from_the_nearest_atom_with_the_most_spin_Å": 3.92, "neighbours": "7 O at 2.03 to 2.32 Å", "spin_on_each_atom": {"HSE06": 0.006, "DD-PBE0": 0.007, "r²SCAN": 0.006, "PBEsol": 0.008}, "spin_in_its_sphere_in_HSE06": {"s": 0.002, "p": 0.002, "d": 0.002}, "isotropic_a_MHz": {"HSE06": -7.97, "DD-PBE0": -8.21, "r²SCAN": -6.66, "PBEsol": -4.64}, "axial_b_MHz": {"HSE06": -3.78, "DD-PBE0": -3.89, "r²SCAN": -4.09, "PBEsol": -4.47}, "principal_values_in_HSE06_MHz": [-15.5, -4.25, -4.13], "axis_of_b_in_HSE06": "0.04 -0.69 0.72", "quadrupole_coupling_eQVzz/h_MHz": {"HSE06": -21.4, "DD-PBE0": -21.4, "r²SCAN": -21.5, "PBEsol": -21.5}, "η_in_HSE06": 0.93}, {"nucleus": "⁹¹Zr", "count": 1, "place_Å": "-5.04 -0.15 -0.01", "from_the_nearest_atom_with_the_most_spin_Å": 3.14, "neighbours": "7 O at 2.05 to 2.25 Å", "spin_on_each_atom": {"HSE06": -0.004, "DD-PBE0": -0.004, "r²SCAN": -0.004, "PBEsol": -0.003}, "spin_in_its_sphere_in_HSE06": {"s": -0.001, "d": -0.003}, "isotropic_a_MHz": {"HSE06": 4.09, "DD-PBE0": 3.95, "r²SCAN": 4.18, "PBEsol": 4.08}, "axial_b_MHz": {"HSE06": 0.14, "DD-PBE0": 0.13, "r²SCAN": 0.19, "PBEsol": 0.12}, "principal_values_in_HSE06_MHz": [4.38, 3.98, 3.9], "axis_of_b_in_HSE06": "0.53 0.70 -0.48", "quadrupole_coupling_eQVzz/h_MHz": {"HSE06": -20.5, "DD-PBE0": -20.5, "r²SCAN": -20.3, "PBEsol": -20.0}, "η_in_HSE06": 0.59}, {"nucleus": "⁹¹Zr", "count": 1, "place_Å": "-7.12 2.47 -4.84", "from_the_nearest_atom_with_the_most_spin_Å": 6.83, "neighbours": "7 O at 2.05 to 2.26 Å", "spin_on_each_atom": {"HSE06": 0.0, "DD-PBE0": 0.0, "r²SCAN": 0.0, "PBEsol": 0.0}, "isotropic_a_MHz": {"HSE06": -1.6, "DD-PBE0": -1.72, "r²SCAN": -1.94, "PBEsol": -2.4}, "axial_b_MHz": {"HSE06": -0.24, "DD-PBE0": -0.26, "r²SCAN": -0.34, "PBEsol": -0.46}, "principal_values_in_HSE06_MHz": [-2.09, -1.39, -1.32], "axis_of_b_in_HSE06": "0.71 -0.04 0.70", "quadrupole_coupling_eQVzz/h_MHz": {"HSE06": -22.2, "DD-PBE0": -22.1, "r²SCAN": -22.0, "PBEsol": -21.7}, "η_in_HSE06": 0.16}], "agreement_between_methods": {"about": "Each is against HSE06. The overlap is 1 − Σ|s − s′|/Σ(|s| + |s′|) over all atoms, and is 1 where their spins are the same. The counts and the mean are over the shells above that have a principal value of 5 MHz or more in HSE06, and the mean is of the changes' sizes, in the principal value whose axis lies nearest to that of HSE06's largest. DD-PBE0 has nearly HSE06's share of exact exchange in this host, so their agreement is little test.", "DD-PBE0": {"overlap_of_the_atoms'_spins": 0.99, "shells_with_the_same_sign_of_a": "6 of 6", "same_strongest_shell": true, "mean_change_in_the_largest_principal_value_percent": 4}, "r²SCAN": {"overlap_of_the_atoms'_spins": 0.97, "shells_with_the_same_sign_of_a": "6 of 6", "same_strongest_shell": true, "mean_change_in_the_largest_principal_value_percent": 12}, "PBEsol": {"overlap_of_the_atoms'_spins": 0.91, "shells_with_the_same_sign_of_a": "6 of 6", "same_strongest_shell": true, "mean_change_in_the_largest_principal_value_percent": 20}}, "host_crystal": {"space_group": "P2_1/c", "primitive_cell_Å": ["5.1534 0.0000 -0.0098", "0.0000 5.2249 0.0000", "-0.8617 0.0000 5.2606"], "supercell_matrix": [[-1, -2, -1], [1, -2, 1], [-2, 1, 1]], "nearest_image_Å": 12.5}, "run_times": ["a rough start in PBEsol or PBEsol+U, an HSE06 relaxation, and the couplings in HSE06 and then in the three other methods, in VASP (144 atoms): 8,284 s on 16 vCPUs (AMD EPYC)."]}